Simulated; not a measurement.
{"formula": "LaTaO4", "space_group": "I4_1/a", "property": "elastic stiffness", "method": {"name": "r²SCAN, from the stresses under strains of about 1% with the atoms relaxed, at 0 K", "program": "dft", "known_error": "In our tests of r²SCAN on semiconductors and insulators without moments, the bulk modulus was typically 6% from the measured one (167 crystals), and the shear modulus 4%, mostly too high (57)."}, "notes": ["The constants are the independent ones, in Voigt's notation, with x along a and y in the plane of a and b.", "The values leave out spin–orbit coupling.", "The remaining notes are on the crystal's structure and ground state.", "In a wide-gap oxide of Ti, V, Nb, Ta, Mo or W, the gap in r²SCAN is typically 0 to 15% below the measured edge of absorption, by our tests."], "values": {"bulk_modulus_GPa": null, "shear_modulus_GPa": null, "young_modulus_GPa": null, "poisson_ratio": null, "elastically_stable": false, "elastic_constants_GPa": {"C11": 193, "C12": 127, "C13": 71.4, "C33": 165, "C44": 33.8, "C66": 29.8, "C16": -47.3}, "density_g_per_cm3": 7.51}, "structure": {"origin_choice": 2, "cell": {"a": 5.408, "c": 11.606}, "sites": [["La", "4a", 0, 0.25, 0.125], ["Ta", "4b", 0, 0.25, 0.625], ["O", "16f", 0.1621, 0.0079, 0.7116]], "relaxed_in": "r²SCAN", "starting_structure": "a calculated one from the Alexandria database"}, "ground_state": {"method": "r²SCAN", "program": "dft", "energy_above_hull_meV_per_atom": 13, "magnetic_order": "none"}, "notes_on_the_results": {"notes": ["The crystal is mechanically unstable, and has no moduli: a strain in the proportions ε₁ = 0.5, ε₂ = −0.5, ε₆ = 1 lowers its energy.", "The remaining notes are on the crystal's structure and ground state.", "The crystal lies 13 meV per atom above another structure of this formula, a measured one (COD 1528966) in space group P2_1/c."]}, "run_times": {"this_property": ["r²SCAN relaxation in a fixed cell for the elastic constants, 5 runs (12 atoms, 128 k-points): from 6 s (1 step) to 18 s (5 steps) on 16 vCPUs (AMD EPYC), summing to 66 s."]}}